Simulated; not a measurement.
{"formula": "Tl3MnAl2Te6", "space_group": "C2/m", "property": "magnetic ground state among collinear orders", "method": {"name": "r²SCAN+rVV10", "program": "dft", "known_error": "On metals of V to Ni other than oxides and halides in our tests, it told rightly whether a magnet has a net moment or is an antiferromagnet in 82 of 96, made strong magnets' net moments 14% too large on average, and gave moments to 13 of 22 that have no magnetic order. Its competing phases and elements may have used any of our builds. Put on one zero, their energies agreed within 0.13 meV per atom in nine of ten, but about one magnetic run in fifty ended in another state."}, "notes": ["The moments are spins alone, and a site's is that within a sphere whose radius is about 0.4 of its atom's shortest bond.", "A label such as Te1 counts that element's sites, in the structure's order.", "The values with spin–orbit coupling rest on a further run, with no atom moved and the spins started along c. All the others leave it out.", "The polarisation is averaged over about 0.1 eV.", "Moments that are too large can reverse the polarisation's sign, as they do in iron.", "In our tests, without rVV10, r²SCAN made most magnetic metals' net moments too large, a few by over half. A weak moment can be several times too large, and even a large one may not be real."], "caution": "Some of these results are doubtful; see the notes after them.", "structure": {"cell": {"a": 7.155, "b": 12.416, "c": 8.122, "beta": 106.88}, "sites": [["Tl", "2a", 0, 0, 0], ["Tl", "4g", 0, 0.3335, 0], ["Mn", "2d", 0, 0.5, 0.5], ["Al", "4h", 0, 0.167, 0.5], ["Te", "4i", 0.2268, 0, 0.6947], ["Te", "8j", 0.2353, 0.3303, 0.6967]], "relaxed_in": "r²SCAN+rVV10", "starting_structure": "a calculated one from the Alexandria database"}, "values": {"magnetic_order": "ferromagnetic", "kind_of_order_is_decided_in_this_method": true, "net_moment_μB_per_formula_unit": 4.35, "magnetisation_T": 0.15, "site_moments_μB": {"Mn": 4.26, "Te1": -0.04}, "spin_polarisation_at_fermi_level_percent": 79, "with_spin_orbit": {"sizes_of_spin_moments_μB": {"Mn": 4.28}, "net_spin_moment_μB_per_formula_unit": 4.49}, "without_it_on_the_same_k_points": {"sizes_of_spin_moments_μB": {"Mn": 4.26}, "net_spin_moment_μB_per_formula_unit": 4.41}, "list_of_orders": [{"order": "parallel spins", "energy_meV_per_magnetic_atom": 0}, {"order": "spins opposed in 2/3 of the Mn–Mn pairs at 7.15 Å and none at 8.15 Å", "energy_meV_per_magnetic_atom": 1.9}, {"order": "spins opposed in 2/3 of the Mn–Mn pairs at 7.15 Å and all at 8.15 Å", "energy_meV_per_magnetic_atom": 3.1}, {"order": "spins opposed in 1/3 of the Mn–Mn pairs at 7.15 Å and none at 8.15 Å", "energy_meV_per_magnetic_atom": 11.4}]}, "ground_state": {"method": "r²SCAN+rVV10", "program": "dft", "energy_above_hull_meV_per_atom": 81}, "notes_on_the_results": {"notes": ["By their coarse meshes of k-points, the list's energies can be several meV off.", "This is the lowest state found from seven collinear starts. The list's distances and energies, per Mn, are from rougher runs with fewer k-points, on the structure relaxed from parallel spins. With the two compared states relaxed and with the full k-points, the best other state lies 4.2 meV per Mn higher. The list leaves out further states, from +30 up."]}}